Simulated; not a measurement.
{"formula": "RbBe2NpCl8", "space_group": "R-3", "property": "refractive index and optical absorption", "method": {"name": "r²SCAN+rVV10 by independent particles, moved to HSE06's gap, without excitons, local fields, phonons or spin–orbit coupling", "program": "dft", "known_error": "We have no test on magnets, and in our tests on 54 other crystals with direct gaps over 1.2 eV, it missed the refractive index measured below the gap by 3% on average."}, "notes": ["In a magnet one shift for all transitions is crude, and those within an ion's own shell, which colour many such crystals, are missing. With Np, spin–orbit coupling could lower the edge by anything from almost nothing to about 1.2 eV, and no value from this spectrum is corrected for that. If p, d or f levels of Np form a band edge, spin–orbit coupling mixes them, which can brighten a weak or forbidden transition, though not one that parity forbids, and can shrink the spread between polarisations. r²SCAN+rVV10 misplaces the f levels of Np, so the transitions from or to them are unreliable.", "Spin–orbit coupling, which is left out, splits a partly filled f shell, and may change the gap and this spectrum markedly.", "The onsets share the error of HSE06's gap. We have no test on such magnets, and in our tests on four magnetic dioxides of actinides HSE06 missed the measured gap by 0.3 eV on average.", "Coordinates of k are in the reciprocal axes of the conventional cell.", "The remaining notes are on the crystal's structure and ground state.", "A partly filled 5f shell has several states in r²SCAN, and a calculation can end in one that is up to 0.1 eV per atom above the lowest, with another gap and another ranking of the magnetic orders.", "The ground state's moments on neptunium are the spins alone, without the orbital moments that spin–orbit coupling brings. The real moments on neptunium, and their order, may be quite different, or they may vanish.", "r²SCAN puts the filled 5f levels of neptunium too high and the empty ones too low, so the real gap may be much wider than r²SCAN's, as it was by 1.5 to 2 eV in our tests of three dioxides.", "r²SCAN+rVV10 can choose the wrong magnetic order, or give one to a crystal that really has none."], "caution": "The crystal's structure or ground state is in some doubt; see the notes after the results.", "structure": {"cell": {"a": 6.158, "c": 27.3}, "sites": [["Rb", "3a", 0, 0, 0], ["Be", "6c", 0, 0, 0.2553], ["Np", "3b", 0, 0, 0.5], ["Cl", "6c", 0, 0, 0.3259], ["Cl", "18f", 0.0184, 0.3209, 0.7727]], "relaxed_in": "r²SCAN+rVV10", "starting_structure": "a calculated one from the Alexandria database"}, "values": {"refractive_index_at_long_wavelengths": 1.71, "electronic_permittivity": 2.91, "refractive_index_at_589_nm": 1.73, "refractive_index_at_589_nm_by_polarisation": {"across c": 1.72, "along c": 1.75}, "birefringence_at_long_wavelengths": 0.022, "birefringence_at_589_nm": 0.026, "abbe_number": 48, "onset_of_direct_absorption_at_1_per_μm_eV": 5.14, "onset_above_band_gap_eV": 1.26, "onset_of_direct_absorption_at_10_per_μm_eV": 5.27, "direct_absorption_at_589_nm_per_μm": 0, "efficiency_of_an_ideal_solar_cell_0.5_μm_thick_by_direct_absorption_percent": 0.0}, "ground_state": {"method": "r²SCAN+rVV10", "program": "dft", "energy_above_hull_meV_per_atom": 57, "magnetic_order": "ferromagnetic", "kind_of_order_is_decided_in_this_method": false}, "notes_on_the_results": {"notes": ["Every transition is moved up by 1.95 eV, which makes the least direct gap 3.89 eV, as in HSE06. That is also its band gap.", "The transition across r²SCAN+rVV10's least direct gap, at the zone-boundary point k = (0, 0.5, 1), is forbidden or nearly so: its Kane energy 2|p|²/m is under 0.01 eV. No transition at that point up to 3.0 eV higher has a mean Kane energy of 1 eV.", "Direct absorption that is under 1 per μm, but can still matter in a thick piece, begins at the least direct gap of 3.89 eV.", "Some polarisation reaches 1 per μm at 5.01 eV, and at 5.16 eV all of them do, a spread of 0.15 eV. By axis, it is first reached at 5.16 eV across c and 5.01 eV along c. In between, the strongest absorption falls back to 1.0 per μm, at 5.12 eV.", "Up to 11 eV, the mean ε₂, smoothed by 0.1 eV, has peaks of 1.1 at 5.4 eV and 3.9 at 10.7 eV.", "The remaining notes are on the crystal's structure and ground state.", "The crystal's relaxation moved far from the starting structure.", "The magnetic order is undecided, since the lowest states are too close to rank with confidence."]}, "run_times": {"this_property": ["HSE06 single point with band energies, 2 runs (12 atoms, 32 k-points, bands at 1 k-point, spin-polarised): 1.8 to 2.1 min each on 16 vCPUs (Intel Xeon).", "PBEsol+U single point, 2 runs (12 atoms, 16 k-points, spin-polarised): 10 to 19 s each on 4 vCPUs (Intel Xeon).", "PBEsol+U search for the lowest filling of the orbitals (12 atoms, 16 k-points, spin-polarised, light settings): 46 s on 4 vCPUs (Intel Xeon).", "r²SCAN+rVV10 single point with independent-particle optics, 2 runs (12 atoms, 196 k-points, spin-polarised): 67 s (1 k-point for the optics, 34 empty bands) and 4.9 min (67 empty bands, k·p interpolation between the k-points) on 16 vCPUs (Intel Xeon).", "Together these used 2.7 vCPU-hours."]}}